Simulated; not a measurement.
{"formula": "Sc2NiPdBi2", "space_group": "Pm", "property": "relaxed structure and formation energy", "method": {"name": "r²SCAN", "program": "dft", "known_error": "On compounds other than oxides and halides in our tests, it missed measured formation enthalpies by 0.06 eV per atom and volumes by 1.6% on average. Its competing phases and elements may have used any of our builds. Put on one zero, their energies agreed within 0.13 meV per atom in nine of ten, but about one magnetic run in fifty ended in another state."}, "notes": ["A learned potential took the relaxation's first steps, and DFT finished it. No distortion of lower symmetry was looked for, except any that an order of spins or orbitals brings, so the crystal may be unstable against one.", "The hull is built from a list of measured and predicted phases of these elements, in the same method. Most of those were relaxed by a learned potential and then loosely by DFT, which in a few left the potential's cell as it was.", "In our tests the cohesive energies of 22 transition metals missed by 0.4 eV per atom on average, and a compound carries its elements' errors in proportion.", "Without spin–orbit coupling, which lowers free atoms of Tl, Pb, Bi and Po, the cohesive energy is too high.", "A label such as Sc1 counts that element's sites, in the structure's order.", "Our list of phases has no other structure of this formula, so none was compared.", "Without spin–orbit coupling, the gap in r²SCAN of a compound of Pb, Bi or Po can be far wider than the real one, as it is in PbTe and Bi₂Te₃."], "caution": "Some of these results are doubtful; see the notes after them.", "values": {"formation_energy_eV_per_atom": -0.797, "energy_above_hull_meV_per_atom": 9, "cohesive_energy_eV_per_atom": 4.36, "band_gap_eV": 0.1, "gap_is_direct": false, "least_direct_gap_eV": 0.18, "density_g_per_cm3": 8.75, "volume_Å3_per_atom": 21.29, "magnetic_order": "none", "formation_energy_with_spin_orbit_eV_per_atom": -0.754, "band_gap_with_spin_orbit_eV": 0.0, "states_at_fermi_level_with_spin_orbit_per_eV_per_atom": null, "dimensions_of_bonding": 3, "is_polar": true, "nearest_neighbours_Å": {"Sc–Ni": 2.68, "Ni–Bi": 2.69, "Sc–Pd": 2.74, "Pd–Bi": 2.77}, "neighbours": {"Sc1": "4 Ni (1 at 2.71, 2 at 2.74 and 1 at 2.75 Å) and 6 Bi (1 at 3.09, 1 at 3.11 and 4 at 3.12 Å)", "Sc2, Sc5 and Sc8": "2 Ni at 2.70 to 2.73 Å, 2 Pd at 2.76 to 2.84 Å and 6 Bi at 3.07 to 3.32 Å", "Sc3, Sc4 and Sc6": "1 Ni at 2.68 to 2.72 Å, 3 Pd at 2.74 to 2.83 Å and 6 Bi at 3.12 to 3.30 Å", "Sc7": "3 Ni at 2.74 Å, 1 Pd at 2.75 Å and 6 Bi at 3.10 to 3.22 Å", "Ni1, Ni2, Ni3 and Ni4": "4 Bi at 2.69 to 2.72 Å and 4 Sc at 2.68 to 2.75 Å", "Pd1, Pd2, Pd3 and Pd4": "4 Sc at 2.74 to 2.84 Å and 4 Bi at 2.77 to 2.80 Å", "Bi1": "1 Ni at 2.70 Å, 3 Pd (2 at 2.78 and 1 at 2.79 Å) and 6 Sc (1 at 3.12, 2 at 3.13 and 3 at 3.27 Å)", "Bi2, Bi5 and Bi8": "3 Ni at 2.69 to 2.72 Å, 1 Pd at 2.80 Å and 6 Sc at 3.09 to 3.22 Å", "Bi3, Bi4 and Bi6": "2 Ni at 2.69 to 2.70 Å, 2 Pd at 2.79 to 2.80 Å and 6 Sc at 3.07 to 3.32 Å", "Bi7": "4 Pd (1 at 2.77, 2 at 2.78 and 1 at 2.79 Å) and 6 Sc (2 at 3.20, 3 at 3.22 and 1 at 3.23 Å)"}, "lowest_mixture_of_other_formulas": [{"formula": "ScNiBi", "space_group": "F-43m", "share_of_atoms": 0.5, "formation_energy_eV_per_atom": -0.703, "structure_is_from": "the Materials Project"}, {"formula": "ScPdBi", "space_group": "F-43m", "share_of_atoms": 0.5, "formation_energy_eV_per_atom": -0.909, "structure_is_from": "the Materials Project"}], "energy_above_that_mixture_meV_per_atom": 9}, "structure": {"cell": {"a": 7.78, "b": 4.478, "c": 14.883, "beta": 99.83}, "sites": [["Sc", "1a", 0, 0, 0], ["Sc", "1a", 0.2452, 0, 0.7516], ["Sc", "1a", 0.4934, 0, 0.502], ["Sc", "1a", 0.7467, 0, 0.245], ["Sc", "1b", 0.0014, 0.5, 0.503], ["Sc", "1b", 0.2458, 0.5, 0.2451], ["Sc", "1b", 0.5003, 0.5, 0.0018], ["Sc", "1b", 0.7556, 0.5, 0.7543], ["Ni", "1a", 0.1854, 0, 0.5652], ["Ni", "1a", 0.6869, 0, 0.0623], ["Ni", "1a", 0.94, 0, 0.8154], ["Ni", "1b", 0.1862, 0.5, 0.0615], ["Pd", "1a", 0.4319, 0, 0.309], ["Pd", "1b", 0.4363, 0.5, 0.8144], ["Pd", "1b", 0.6859, 0.5, 0.566], ["Pd", "1b", 0.9361, 0.5, 0.3096], ["Bi", "1a", 0.1237, 0, 0.3811], ["Bi", "1a", 0.3711, 0, 0.1181], ["Bi", "1a", 0.635, 0, 0.879], ["Bi", "1a", 0.8834, 0, 0.6311], ["Bi", "1b", 0.118, 0.5, 0.8783], ["Bi", "1b", 0.3636, 0.5, 0.6243], ["Bi", "1b", 0.6234, 0.5, 0.3755], ["Bi", "1b", 0.8726, 0.5, 0.1188]], "relaxed_in": "r²SCAN", "before_relaxation": {"source": "a calculated one from the Open Quantum Materials Database", "space_group": "Pm", "cell": {"a": 7.835, "b": 4.512, "c": 14.989, "beta": 99.86}, "sites": [["Sc", "1a", 0, 0, 0], ["Sc", "1a", 0.2455, 0, 0.7513], ["Sc", "1a", 0.4948, 0, 0.5017], ["Sc", "1a", 0.7475, 0, 0.2447], ["Sc", "1b", 0.0024, 0.5, 0.5027], ["Sc", "1b", 0.2466, 0.5, 0.2448], ["Sc", "1b", 0.5, 0.5, 0.0017], ["Sc", "1b", 0.7553, 0.5, 0.7539], ["Ni", "1a", 0.1864, 0, 0.5647], ["Ni", "1a", 0.6868, 0, 0.062], ["Ni", "1a", 0.9395, 0, 0.815], ["Ni", "1b", 0.1862, 0.5, 0.0613], ["Pd", "1a", 0.4332, 0, 0.3091], ["Pd", "1b", 0.4363, 0.5, 0.8141], ["Pd", "1b", 0.6868, 0.5, 0.5654], ["Pd", "1b", 0.937, 0.5, 0.3096], ["Bi", "1a", 0.1248, 0, 0.3806], ["Bi", "1a", 0.3713, 0, 0.118], ["Bi", "1a", 0.6348, 0, 0.8789], ["Bi", "1a", 0.884, 0, 0.6306], ["Bi", "1b", 0.1176, 0.5, 0.878], ["Bi", "1b", 0.3645, 0.5, 0.624], ["Bi", "1b", 0.6242, 0.5, 0.3752], ["Bi", "1b", 0.8725, 0.5, 0.1184]]}}, "notes_on_the_results": {"notes": ["The values with spin–orbit coupling rest on a further run, with no atom moved. All the others leave it out. In our tests on four compounds of Pb, formation energies lay 0.12 eV per atom below measured enthalpies on average without the coupling, and 0.03 below with it. Its states at the Fermi level have no value with spin–orbit coupling, since the mesh of k-points doesn't resolve so few.", "With a gap as narrow as this crystal's, r²SCAN can put the wrong valley lowest, as it does in Ge.", "The formation energy is relative to hcp Sc (ferromagnetic in r²SCAN, unlike the real metal; the moments lower that metal by about 40 meV per Sc atom), ferromagnetic fcc Ni, fcc Pd (ferromagnetic in r²SCAN, unlike the real metal; the moments lower that metal by about 10 meV per Pd atom) and rhombohedral Bi.", "No lower state came from starting with parallel spins.", "The band gap is indirect, from Γ to the zone-boundary point k = (0.5, 0.5, −0.5). The least direct gap lies at Γ. Here k is in the reciprocal axes of the conventional cell.", "With spin–orbit coupling any gap is at most 0.05 eV."]}, "run_times": {"relaxation_and_ground_state": ["The learned potential PET-OMat, first guess at the structure, which DFT may not use (24 atoms): 6 s on 4 vCPUs (AMD EPYC).", "r²SCAN single point (24 atoms, 18 k-points, spin-polarised): 91 s on 4 vCPUs (Intel Xeon).", "r²SCAN single point, 6 runs (24 atoms): from 24 s to 74 s (both of those: 70 k-points, spin-polarised, light settings) on 16 vCPUs, summing to 4.0 min.", "r²SCAN relaxation, 2 runs (24 atoms): 29 s (40 k-points, 4 steps) and 39 s (84 k-points, 2 steps) on 16 vCPUs (Intel Xeon).", "r²SCAN single point with band energies, 3 runs (24 atoms, 100 k-points): from 52 s (bands at 30 k-points) to 77 s (bands at 146 k-points) on 16 vCPUs, summing to 3.2 min.", "r²SCAN+SOC single point with band energies (24 atoms, 60 k-points, bands at 13 k-points): 3.3 min on 16 vCPUs (Intel Xeon).", "r²SCAN+SOC single point with density of states (24 atoms, 40 k-points, 320-point k-mesh for the density of states): 22 min on 16 vCPUs (AMD EPYC).", "Together these used 9.0 vCPU-hours."]}}